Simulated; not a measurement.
{"formula": "Cs3RbCd2Ge2", "space_group": "Pm", "property": "refractive index and optical absorption", "method": {"name": "r²SCAN by independent particles, moved to HSE06's gap, without excitons, local fields, phonons or spin–orbit coupling", "program": "dft", "known_error": "In our tests on 54 crystals with direct gaps over 1.2 eV, it missed the refractive index measured below the gap by 3% on average, while Abbe numbers were about a quarter too high, and absorption near the edge was often only half the measured."}, "caution": "The crystal's structure or ground state is in some doubt; see the notes after the results.", "structure": {"cell": {"a": 7.035, "b": 6.692, "c": 7.259, "beta": 107.99}, "sites": [["Cs", "1a", 0, 0, 0], ["Cs", "1a", 0.3443, 0, 0.6709], ["Cs", "1b", 0.0725, 0.5, 0.3747], ["Rb", "1b", 0.7323, 0.5, 0.7047], ["Cd", "2c", 0.5375, 0.2493, 0.1922], ["Ge", "1a", 0.7715, 0, 0.4325], ["Ge", "1b", 0.3167, 0.5, 0.9421]], "relaxed_in": "r²SCAN", "starting_structure": "a calculated one from the Open Quantum Materials Database"}, "values": {"refractive_index_at_long_wavelengths": 3.13, "electronic_permittivity": 9.79, "refractive_index_at_589_nm": 3.41, "refractive_index_at_589_nm_by_polarisation": {"at 32° from c": 2.88, "at 50° from a": 3.49, "along b": 3.83}, "birefringence_at_long_wavelengths": 0.572, "birefringence_at_589_nm": 0.953, "abbe_number": null, "onset_of_direct_absorption_at_1_per_μm_eV": 0.72, "onset_above_band_gap_eV": 0.11, "onset_of_direct_absorption_at_10_per_μm_eV": 1.56, "direct_absorption_at_589_nm_per_μm": 36, "efficiency_of_an_ideal_solar_cell_0.5_μm_thick_by_direct_absorption_percent": 17.2}, "ground_state": {"method": "r²SCAN", "program": "dft", "energy_above_hull_meV_per_atom": 3, "magnetic_order": "none"}, "notes_on_the_results": {"notes": ["Every transition is moved up by 0.17 eV, which makes the least direct gap 0.61 eV, as in HSE06. That is also its band gap.", "The transition across r²SCAN's least direct gap, at Γ, is weak: its Kane energy 2|p|²/m is 0.26 eV, as a mean over polarisations. The first transition at that point whose mean Kane energy is 1 eV or more lies 1.20 eV higher.", "Some polarisation reaches 1 per μm at 0.62 eV, and at 1.27 eV all of them do, a spread of 0.64 eV. The first polarisation lies at 35° from c and the last along b, 90° apart.", "Up to 8 eV, the mean ε₂, smoothed by 0.1 eV, has a peak of 15 at 2.5 eV.", "Light of 589 nm lies above the direct gap, so the index there is the real part of a complex one, which we haven't tested and which can change fast with the wavelength. The mean index doesn't rise from 656 nm to 486, where it is 3.66 and 3.20, so it has no Abbe number.", "Sunlight (AM1.5G) offers 61.8 mA/cm² above the band gap of 0.61 eV, of which a film 500 nm thick on a mirror, with no reflection at its front, absorbs 55.0. With only the radiative loss of a perfect absorber with that gap, a film's efficiency would be 17.2%.", "The onsets share the error of HSE06's gap. In our tests on 27 semiconductors to which it gave under 1 eV, HSE06 missed the measured gap by 0.2 eV on average.", "The remaining notes are on the crystal's structure and ground state.", "In r²SCAN, a gap as narrow as this crystal's is often half the real one, or less."]}, "run_times": {"this_property": ["HSE06 single point with band energies (8 atoms, 48 k-points, bands at 4 k-points): 40 s on 16 vCPUs (Intel Xeon).", "r²SCAN single point with independent-particle optics (8 atoms, 120 k-points, 60-point k-mesh for the optics, 107 bands, k·p interpolation between the k-points): 2.7 min on 4 vCPUs (Intel Xeon).", "r²SCAN single point with independent-particle optics (8 atoms, 120 k-points, 1 k-point for the optics, 12 empty bands): 90 s on 4 vCPUs (Intel Xeon).", "Together these used 27 vCPU-minutes."]}}